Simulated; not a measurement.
{"formula": "MgCdTe2", "space_group": "I-42d", "property": "point defect", "of": {"defect": "Mg vacancy"}, "method": {"name": "r²SCAN+rVV10 supercell at one k-point, searched from several starting structures in PBEsol, corrected for its size, and set against HSE06's band edges", "program": "VASP 6.6.1, with our DFT code for the band edges and the permittivity, and pydefect 0.10.1 for the correction", "known_error": "This sort of defect wasn't checked systematically, but donors' levels deeper than 0.1 eV were 0.4 eV from measured ones on average, and anion vacancies' 0.6 eV, and localised holes were up to 0.8 eV too deep; formation energies were 0.5 eV off for Schottky and Frenkel pairs, nearly all in halides, and a like calculation of neutral oxygen vacancies was 0.8 eV off."}, "notes": ["Charges from +4 to −2 were calculated, in a supercell of 48 atoms whose images lie 12.1 Å apart. There, at one mean-value k-point, away from Γ, VASP relaxed 37 defect structures with PBEsol, and then, with r²SCAN+rVV10, the best at each charge that the defect held. A relaxation stops, often at its first step in the second functional, once it is predicted to gain under 4 meV more in the first or 8 meV in the second, and that gain is counted. One that runs out of steps may have up to 50 meV left. The size correction (after Kumagai and Oba) uses a static permittivity of 8.6 to 8.7 by axis.", "The remaining notes are on the crystal's structure and ground state.", "The gap in r²SCAN+rVV10 is typically 20 to 30% too narrow, by our tests.", "With spin–orbit coupling a gap in r²SCAN+rVV10 is usually too narrow, so it needn't be nearer the real one than the gap without."], "caution": "Some of these results are doubtful; see the notes after them.", "structure": {"cell": {"a": 6.471, "c": 12.977}, "sites": [["Mg", "4a", 0, 0, 0], ["Cd", "4b", 0, 0, 0.5], ["Te", "8d", 0.2441, 0.25, 0.125]], "relaxed_in": "r²SCAN+rVV10", "starting_structure": "a calculated one from the Materials Project"}, "values": {"host_band_gap_eV": 2.45, "stable_charges": [2, 0, -1, -2], "further_charges_may_be_stable": true, "transition_levels": [{"charges": "+2/0", "above_valence_band_eV": 0.37, "below_conduction_band_eV": 2.08}, {"charges": "0/-1", "above_valence_band_eV": null, "below_conduction_band_eV": null}, {"charges": "-1/-2", "above_valence_band_eV": 1.09, "below_conduction_band_eV": 1.36, "kind": "hole localised at the defect"}], "formation_energy_with_fermi_level_at_valence_band_top_eV": {"+4": 2.03, "+3": 1.49, "+2": 1.44, "0": 2.18, "-1": 2.68, "-2": 3.77}, "formation_energy_with_fermi_level_in_mid_gap_eV": 1.32, "growth_for_these_energies": {"favours_the_defect": "most", "chemical_potentials_from_elements_at_0_K_eV": {"Mg": -1.97}, "in_equilibrium_with": ["solid MgTe from the Materials Project", "solid MgTe₂ from the Materials Project"]}, "opposite_growth": {"chemical_potentials_from_elements_at_0_K_eV": {"Mg": -1.02}, "in_equilibrium_with": ["elemental Cd", "solid CdTe from the Materials Project", "solid MgTe from the Materials Project"], "adds_to_formation_energy_eV": 0.95}, "unpaired_electrons": {"+2": 0, "0": 0, "-1": 1, "-2": 0}, "capture_of_a_carrier": {"charge_before": -1, "captures": "electron", "zero_phonon_line_eV": 1.36, "relaxation_energy_eV": 0.41, "mean_phonon_energy_meV": 15, "huang_rhys_factor": 26.8, "classical_barrier_to_nonradiative_capture_eV": 0.54, "emission_peak_if_radiative_eV": 0.94, "emission_width_at_300_K_eV": 0.35}}, "ground_state": {"method": "r²SCAN+rVV10", "program": "our DFT code", "energy_above_hull_meV_per_atom": 3, "magnetic_order": "none"}, "notes_on_the_results": {"notes": ["Aligned by the mean electrostatic potential, HSE06's valence-band top lies 0.25 eV below r²SCAN+rVV10's, and its conduction-band bottom 0.09 eV above r²SCAN+rVV10's, whose gap is 2.11 eV with the supercell's settings. These values leave out spin–orbit coupling, which narrows the ground state's gap by 0.26 eV. Unless it is said below, a deep level stays put while those edges move, so its depth changes by that edge's shift.", "The level (+2/0) takes more than one electron at once, but there the charge +1 lies 0.03 eV higher, so near that a negative U isn't shown. The level (0/−1) isn't settled, since if the localised hole comes out too deep, it comes out too near the valence band. The crossing (0/−2) doesn't depend on that, and lies 0.80 eV above the valence-band top. At the level (−1/−2) the hole is localised on a single Te (one with 2 Cd and 1 Mg neighbours). Its energy is taken from the orbital that it empties, in the distorted cell with that orbital filled, since r²SCAN would spread it out, and moves with the valence-band top from r²SCAN to HSE06.", "At a charge of −2, its 4 nearest Te (at first 2.78 Å away) move about 0.25 Å inwards. At a charge of 0, its 4 nearest Te (at first 2.78 Å away) move by 0.2 to 0.6 Å inwards, and two Te have formed a bond of 2.84 Å. At a charge of +2, one Te atom nearby moves 3.4 Å, into the empty site, and then has 3 Te at 2.96 Å. At a charge of −1 the defect has the localised hole. 68% of its orbital is on one Te. The Te's bond to Mg, of 2.74 Å, lengthens by 0.08 Å, and its 2 bonds to Cd, of 2.78 Å, lengthen by 0.09 Å. The Te moves 0.47 Å relative to those neighbours.", "At a charge of +4 it or the atoms near it can rearrange, but the best such structure that was found misses being stable by 0.59 eV where it comes nearest: one Te atom nearby moves 2.7 Å, into the empty site, and then has 3 Te at 2.83 Å.", "These energies put the crystal 3 meV per atom above its competing phases of other formulas, which is within the functional's error, so it is taken as level with them, which narrows the chemical potentials' range or fixes them.", "At a charge of −1 the defect can capture an electron from the conduction-band bottom, which frees 1.36 eV. The atoms then move, by 7.3 amu^½ Å in mass-weighted distance, and give 0.41 eV to phonons, so the emission peaks at 0.94 eV. Of that relaxation, 0.09 eV is the correction for the cell's size, mostly for the ions' polarisation beyond it. The motion and its forces are only those within the cell. By the forces that set off that motion, the phonons' mean energy is 15 meV, and so the Huang–Rhys factor is 27. That makes the band 0.19 eV wide at half its height in the cold, and 0.35 eV at 300 K. The two states' parabolas cross 0.54 eV up, which is the classical barrier to capture without light. Any error in HSE06's gap passes into these energies. Stiff modes rule the phonons' mean energy, so the Huang–Rhys factor is a lower bound. In our tests in GaN, this method's emission peaks were 0.15 to 0.9 eV too low.", "At a charge of 0 at least one starting structure didn't settle, or rearranged the whole cell, and is left out. At a charge of 0 or above, the vacancy's holes can bond the anions around it in many ways. So further starting structures brought those anions together, or moved one towards the empty site. The most promising new structures, if any, were also relaxed in r²SCAN+rVV10, and count where it finds them clearly lower. A still lower one isn't ruled out.", "These numbers aren't settled, and are only for information. With the Fermi level at the valence-band top, the formation energy came out at 1.84 eV at a charge of +1. Counted from the valence-band top, the runs put the level (0/−1) at 0.50 eV.", "With the Fermi level less than 0.56 eV below the conduction-band bottom its energy is below zero, so it would form until it had pushed the Fermi level back.", "The size correction reaches 2.4 eV, so the energy at a charge of +4 is less sure. The charge −1 is stable by only 0.30 eV, which is within this method's error, so it may not be stable at all. At a charge of +2 it has in effect become Te on Mg's site beside a vacancy of Te. No barrier to that change was calculated, so a plain vacancy may persist, with other levels. Only the nearest neighbours are listed, so longer bonds may be left out. HSE06 often makes so wide a gap too narrow, by a few tenths of an eV or, in the widest, by over 2 eV, so levels may lie further from one edge or both than is given, and one just inside the true gap may be missed. The edges' error also passes into the formation energies of charged states, and of those with a shallow or localised carrier."]}, "run_times": {"this_property": ["Our DFT code, r²SCAN single point, 2 runs (8 atoms): 8 s (32 k-points) and 11 s (147 k-points) on 4 vCPUs (AMD EPYC).", "Our DFT code, r²SCAN single point with band energies, 3 runs (8 atoms): from 6 s (32 k-points, bands at 3 k-points) to 11 s (32 k-points, bands at 39 k-points) on 4 vCPUs (AMD EPYC), summing to 27 s.", "Our DFT code, HSE06 single point (8 atoms, 32 k-points): 25 s on 16 vCPUs (AMD EPYC).", "Our DFT code, r²SCAN DFPT Γ-point phonons, permittivity and Born charges with their ground state (8 atoms, 75 k-points, further k-points of its own for the field's response): 50 s on 16 vCPUs (AMD EPYC).", "pydefect, finite-size charge corrections, 39 runs: 2 to 3 s each on 4 vCPUs, summing to 87 s.", "Its runs, timed or not, include those on the perfect crystal, and any on an element, but not those behind its hull of competing phases."]}}